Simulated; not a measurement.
{"film": "amorphous In–Ga–Zn oxide (In:Ga:Zn = 5:1:3)", "defect": "one added F", "series": "Added F atoms in amorphous In–Ga–Zn oxide (In:Ga:Zn = 5:1:3), from site to site", "method": "Plane-wave PAW DFT in our DFT code, at the one k-point (¼, ¼, ¼) and at the film's own fixed lattice. r²SCAN found the structures, with the middle of a smooth cutoff at 330 eV in the searches and then at 540 eV. HSE06, DD-PBE0 and HISS are single points at those structures, at 510 eV. DD-PBE0 has 1/ε∞ = 0.255 of exact exchange, by the film's calculated ε∞, and HISS is a double range-separated hybrid. An even number of electrons was relaxed without spin, and then tested for a lower magnetic state in r²SCAN, but not in the hybrids. \"HSE06, relaxed\" is no single point, but has each structure converged again in HSE06. At each charge DFT relaxed starting structures about the site. Where a first round of those gave a form of the wanted sort, with an even number of electrons, a learned potential proposed more. The lowest form of that sort was taken, which needn't be the lowest in the cell. Where hops were searched, it then settled, step by step, into any lower minimum that it reaches with its charge kept, either over less than 0.2 eV or, if that minimum is no hop away, by a way no higher than its lowest hop. The film wasn't annealed about it. Only the ion F⁻ was searched, between the film's atoms or in the place of an O that it pushes out. The first starts lay within about 3.5 Å of the chosen O, and were followed wherever they relaxed to. A formation energy has the Fermi level at the same method's conduction edge, counts F from ½F₂ at rest, and has Kumagai and Oba's correction for a charge's images. The edges are from a 2×2×2 mesh through Γ. Electrons that spread over more than a quarter of the atoms are the band's, and give no value. Atoms' charges and spins, lengths and harmonic wavenumbers are r²SCAN's, the last with all but the defect's own atoms held. A free energy adds the ideal gases, those atoms' modes and an O₂'s spin states, less the chosen O's three modes for each O of the film that those atoms include or replace, and no other change in the film's vibrations or edges. To see whether the glass itself had relaxed, each of r²SCAN's forms was undone and relaxed, which can miss a gain. A form one hop away wasn't, and may include one. It's the end of a hop that was recorded, and others may end lower. In, Ga and Zn count as bonded to O, F or N within 2.65, 2.35 and 2.5 Å, and to Cl within 0.35 more. Two anions are bonded within 2.1 Å, or 2.3 with Cl. A metal's count of O leaves out an added O₂. Its bond to O is broken or made if it passes that length by 0.15 Å on both sides. Coordinates are in Å from the middle of the defect's anions, or from the O that has most of a lone hole, as are a form's distances to the chosen site and to other forms. The film's change leaves out any atom that is added or taken out, with its bonds.", "film's_making": "The film is modelled by 6 cubic, periodic and stoichiometric cells of 168 atoms, with no surface and no hydrogen of their own. A learned potential cooled each from a melt, at 10 K/ps from 1,900 to 700 K, at no pressure. 2 more of this film's cells were dropped for beginning to crystallise. r²SCAN relaxed the cells to zero pressure, though a cube keeps a shear stress of about 1 GPa, and aged them: it put a vacancy (neutral, and +2) or a proton at each O, or a hydride beside each metal atom, relaxed, undid that and relaxed again, and kept any form that was over 0.04 eV lower with no O–O or metal–metal bond. A wider search can still find lower ones. A sputtered or ALD film isn't made so, and its structure may differ.", "known_errors": "At 30 sites of ten such defects in three compositions, r²SCAN's search was repeated with up to twice the starts and other random shakes. Of their 55 forms, 51 kept their energy within 0.05 eV. The other four differed by 0.3 to 0.5 eV (20 to 35% of r²SCAN's mean gap), two each way, so a search can miss a lower form. In cells four times as large, relaxed again in r²SCAN at the lower cutoff and with no new search, 55 formation energies moved by 0.13 eV, and 39 levels by 0.12 (root mean squares; both about 9% of that gap). Those of charged added O, of two holes and of two trapped electrons moved by up to 0.5. At the same structures, 16 r²SCAN levels differed in VASP by 0.04 eV, and 47 formation energies by 0.08 (root mean squares; 3 and 6% of that gap).", "lab_check": "No energy or level of this defect in an amorphous film was compared with a measurement, so those and their trends with composition are unchecked. In crystals, the enthalpies of making ZnF₂ and GaF₃ from their metals' oxides and F₂, with O₂ given off, were compared with measured ones, at 298 K and with r²SCAN's harmonic modes. HSE06's were 2.5% off (0.05 eV for each F; a root mean square), within our bar of 0.2 eV, r²SCAN's and DD-PBE0's 3%, and HISS's 6%. HSE06's gap of amorphous InGaZnO₄ is 21% under measured ones, and DD-PBE0's and HISS's are 8 to 9% over.", "cell": {"atoms": "In40 Ga8 Zn24 O96", "side_Å": 13.02, "film's_density_g/cm³": 6.31}, "site": "cell 4, site 110, an O that was chosen at random, apart from its cell's others", "cell's_gap_eV": {"r²SCAN": 1.19, "HSE06": 2.26, "DD-PBE0": 3.0, "HISS": 3.17, "HSE06, relaxed": 2.32}, "calculated_static_permittivity_in_the_correction": 14.3, "charges": [{"charge": "−1", "starting_structures": "45", "it_is": "a fluoride ion", "its_anions": [{"atom": "F", "its_metals_(and_how_many_O_each_has)": "In at 2.23 Å (5 O), Zn at 2.24 Å (4 O), In at 2.26 Å (4 O)", "Bader_charge_e": -0.8}], "from_the_chosen_site_Å": 5.28, "film's_change": {"furthest_move": "O by 0.94 Å", "move_over_0.5_Å": "2 O and 1 In", "bonds_broken": "3 In–O", "bonds_made": "1 In–O"}, "atoms_within_3.5_Å_xyz": "F 0.00 0.00 0.00; In -0.99 -0.61 1.90; Zn 2.01 -0.20 -0.97; In -0.84 -1.52 -1.44; O -1.57 -2.00 0.46; Zn -2.42 1.29 -0.32; O 1.49 1.50 -1.78; O -1.80 1.42 1.56; O 1.16 -1.77 -1.81; O 2.41 -1.01 0.98; O -2.21 0.02 -1.89; O 0.50 0.51 2.92; In 2.54 0.67 2.29; O 0.63 3.40 0.54", "its_own_atoms'_wavenumbers_cm⁻¹": [331, 290, 204], "formation_energy_eV": {"r²SCAN": -2.86, "HSE06": -2.83, "DD-PBE0": -3.19, "HISS": -3.62, "HSE06, relaxed": -2.86}, "of_which_the_images'_correction_in_r²SCAN_eV": 0.07, "to_add_for_a_free_energy_eV": {"against": "1 bar of F₂", "100 °C": 0.32}}], "note_on_the_runs": "A run of rough relaxations has up to four, with the time of all and the steps of the longest.", "run_times": ["rough r²SCAN relaxations of a search, in our DFT code, 13 runs (168 to 169 atoms): 82 to 1,112 s each on 4 vCPUs (AMD EPYC, Intel Xeon).", "relaxations with a learned potential, and not DFT (169 atoms): 7 s on one shared H100.", "r²SCAN relaxation and single point, in our DFT code (169 atoms): 563 s on 8 vCPUs (Intel Xeon).", "single points in HSE06, DD-PBE0, HISS, with the search for lower states, in our DFT code (169 atoms): 39 s on one H100.", "HSE06 relaxation and single point, in our DFT code (169 atoms): 31 s on one H100.", "r²SCAN force constants by finite differences, in our DFT code, 2 runs (168 to 169 atoms): 161 to 480 s each on 8 vCPUs (AMD EPYC, Intel Xeon).", "the molecule F₂ in each method, with its modes, in our DFT code (2 atoms): 210 s on 8 vCPUs (AMD EPYC 9755).", "rough r²SCAN relaxations of a search, in our DFT code (168 atoms): 12 s on one H200.", "r²SCAN relaxation and single point, in our DFT code (168 atoms): 15 s on one H200.", "single points in HSE06, DD-PBE0, HISS, with the search for lower states, in our DFT code (168 atoms): 44 s on one H200.", "HSE06 relaxation and single point, in our DFT code (168 atoms): 25 s on one H200.", "single points in r²SCAN, HSE06, DD-PBE0, HISS, with the search for lower states, in our DFT code (168 atoms): 146 s on one H200.", "single points in HSE06, with the search for lower states, in our DFT code (168 atoms): 41 s on one H200."]}